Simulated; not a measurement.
{"formula": "Sr2FeAuO6", "space_group": "C2/m", "property": "band gap", "method": {"name": "HSE06, without phonons or spin–orbit coupling, but for the values that name the coupling", "program": "dft", "known_error": "In our tests on 44 magnetic insulators of 3d metals, HSE06 missed the measured gap, mostly an edge of absorption, by 0.7 eV on average, and was usually too wide."}, "notes": ["Whether the gap is direct is judged in the zone of the magnetic cell, which is twice as large as the crystal's primitive cell and folds its bands.", "That is with the moments along c, and is only an estimate, since a magnet's band edges may be other states in the two methods.", "The remaining notes are on the crystal's structure and ground state.", "r²SCAN+U can choose the wrong magnetic order, or give one to a crystal that really has none."], "structure": {"cell": {"a": 9.668, "b": 5.559, "c": 5.653, "beta": 125.79}, "sites": [["Sr", "4i", 0.2501, 0, 0.7536], ["Fe", "2a", 0, 0, 0], ["Au", "2d", 0, 0.5, 0.5], ["O", "4i", 0.2474, 0, 0.3094], ["O", "8j", 0.0341, 0.2484, 0.7862]], "relaxed_in": "r²SCAN+U (U = 2.5 eV on Fe)", "starting_structure": "a calculated one from the Alexandria database"}, "values": {"band_gap_eV": 2.03, "gap_type": "indirect", "least_direct_gap_eV": 2.2, "band_gap_with_spin_orbit_eV": 2.07, "sizes_of_the_largest_moments_within_atomic_spheres_μB": {"Fe": 3.89}}, "ground_state": {"method": "r²SCAN+U", "program": "dft", "energy_above_hull_meV_per_atom": 73, "band_gap_eV": 0.99, "band_gap_with_spin_orbit_eV": 1.03, "magnetic_order": "antiferromagnetic"}, "notes_on_the_results": {"notes": ["The gap with spin–orbit coupling is HSE06's, plus the 0.04 eV that the coupling adds to the gap in r²SCAN+U on this structure.", "The remaining notes are on the crystal's structure and ground state.", "The crystal's relaxation began in space group R-3 with 10 atoms in the primitive cell, and didn't keep that symmetry."]}, "run_times": {"this_property": ["HSE06 single point with band energies (20 atoms, 32 k-points, bands at 3 k-points, spin-polarised): 73 s on 16 vCPUs (AMD EPYC)."]}}